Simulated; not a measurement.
{"formula": "Y2AgGa", "space_group": "Amm2", "property": "magnetic ground state among collinear orders", "method": {"name": "r²SCAN", "program": "dft", "known_error": "On metals with no moment on V to Ni or in an f shell in our tests, it told rightly whether a magnet has a net moment or is an antiferromagnet in 4 of 7, gave moments to 7 of 18 that have no magnetic order, and made weak magnets' moments several times too large. Its competing phases and elements may have used any of our builds. Put on one zero, their energies agreed within 0.13 meV per atom in nine of ten, but about one magnetic run in fifty ended in another state."}, "notes": ["The moments are spins alone, and a site's is that within a sphere whose radius is about 0.4 of its atom's shortest bond.", "A label such as Y1 counts that element's sites, in the structure's order.", "The polarisation is averaged over about 0.1 eV."], "caution": "Some of these results are doubtful; see the notes after them.", "structure": {"cell": {"a": 4.54, "b": 3.794, "c": 11.24}, "sites": [["Y", "2a", 0, 0, 0], ["Y", "2b", 0.5, 0, 0.291], ["Ag", "2a", 0, 0, 0.718], ["Ga", "2b", 0.5, 0, 0.5649]], "relaxed_in": "r²SCAN", "starting_structure": "a guess, made by putting other elements into a known structure and scaling its cell"}, "values": {"magnetic_order": "ferromagnetic", "kind_of_order_is_decided_in_this_method": false, "net_moment_μB_per_formula_unit": 0.34, "magnetisation_T": 0.041, "site_moments_μB": {"Y1": 0.07, "Y2": 0.07}, "spin_polarisation_at_fermi_level_percent": 21, "list_of_orders": [{"order": "parallel spins", "energy_meV_per_magnetic_atom": -1.4}, {"order": "no moments", "energy_meV_per_magnetic_atom": 0}]}, "ground_state": {"method": "r²SCAN", "program": "dft", "energy_above_hull_meV_per_atom": 48}, "notes_on_the_results": {"notes": ["By their coarse meshes of k-points, the list's energies can be several meV off.", "Another structure of this formula, one from the Materials Project in space group Fm-3m, lies 26 meV per atom below the crystal.", "The magnetic order is undecided, since the lowest states are too close to rank with confidence. One of them has no moments, and the values are for another. DFT often gives a metal weak moments that the real one lacks, so this one's may not be real.", "This is the lowest state found from eight collinear starts. The list's distances and energies, per Y, are from rougher runs with fewer k-points, on the structure relaxed from parallel spins. With the two compared states relaxed and with the full k-points, the best other state lies 2.3 meV per Y higher."]}}